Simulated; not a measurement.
{"formula": "Na2HgPb", "space_group": "F-43m", "property": "band gap", "method": {"name": "HSE06, without phonons or spin–orbit coupling, but for the values that name the coupling", "program": "dft", "known_error": "In our tests HSE06 closed several narrow gaps, of up to 0.3 eV, and an optical one of 0.75 eV. A zero can also be false where the real crystal has a lower symmetry."}, "values": {"band_gap_eV": 0.0, "band_gap_with_spin_orbit_eV": 0.0}, "structure": {"cell": {"a": 7.365}, "sites": [["Na", "4a", 0, 0, 0], ["Na", "4c", 0.25, 0.25, 0.25], ["Hg", "4b", 0.5, 0.5, 0.5], ["Pb", "4d", 0.75, 0.75, 0.75]], "relaxed_in": "r²SCAN", "starting_structure": "a calculated one from the Materials Cloud three-dimensional crystals database, as copied in the data set Massive Atomic Diversity"}, "ground_state": {"method": "r²SCAN", "program": "dft", "energy_above_hull_meV_per_atom": 18, "band_gap_eV": 0.0, "band_gap_with_spin_orbit_eV": 0.0, "magnetic_order": "none"}, "notes_on_the_results": {"notes": ["When HSE06 is made self-consistent with spin–orbit coupling, there is still no gap.", "The remaining notes are on the crystal's structure and ground state.", "Spin–orbit coupling takes the ground state's density of states at the Fermi level from 0.14 to 0.11 per eV per atom."]}, "run_times": {"this_property": ["HSE06 single point with band energies (4 atoms, 5×5×5 k-mesh, bands at 5 k-points): 23 s on 16 vCPUs (AMD EPYC).", "r²SCAN+SOC single point with band energies (4 atoms, 7×7×7 k-mesh, with a search for the band edges over many further k-points): 5 s on 16 vCPUs (AMD EPYC).", "HSE06+SOC single point with band energies (4 atoms, 5×5×5 k-mesh, bands at 1 k-point): 51 s on 16 vCPUs (AMD EPYC).", "Together these used 21 vCPU-minutes."]}}